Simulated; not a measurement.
{"property": "migration barrier, by several methods", "host": "ZnO", "host_structure": "wurtzite", "defect": "interstitial Mo", "charge": 3, "unpaired_electrons": 3, "definition": "The highest point of the lowest path that was found on which the guest can travel without end in at least one direction, counted from the defect's lowest form (a form is a relaxed local minimum), at a fixed charge and spin. As for diffusion in equilibrium, the path needn't pass through that form, though a guest that starts there has to get out of it first. The guest may take a host atom's site while that atom stays beside it (within 3.3 Å for the lowest form, unless the path has a lower one, and about 4.7 Å on the way, or 0.3 Å more in the larger cell). It leaves out the energy to form the defect, and any trapping at others. That path is r²SCAN's, for travel within the (0 0 1) plane. A rough first look in r²SCAN tried the charges +6, +5, +4, +3 and +2. This one was taken as the lowest of those over part of the gap. It needn't be the stable one at a given Fermi level.", "in_every_method": "The structures are r²SCAN's, in fixed supercells on the host's r²SCAN lattice, and the other methods' values are at those. A method shares the doubts of those that it builds on. There is no zero-point, thermal or spin–orbit term, and the two functionals have no added dispersion term. The number of unpaired electrons is held. A charged cell has a uniform background, and no correction, which would nearly cancel in a barrier.", "check_against_measurements": "The only measured barriers of interstitials in oxides were of H, Li and He in TiO₂, SnO₂ and In₂O₃. The methods agreed far better with each other than with those. The search can miss a lower form or path, which no later method would mend, and a measured barrier can include trapping or be along a harder direction.", "methods": [{"method": "r²SCAN", "program": "dft", "how": "Plane-wave PAW DFT, on the host's r²SCAN lattice, with the supercell fixed and all atoms free. Forms were relaxed from many starts and joined by climbing-image elastic bands, in r²SCAN at 420 eV, in 96 sites with one mean-value k-point. The search then went on from its low forms and hops in 300 sites with one mean-value k-point. In all it took 274 relaxations and 252 bands in r²SCAN. r²SCAN's barrier is from single points on the deciding structures, at 520 eV with 2×2×2 k-points. Those runs were made earlier, and aren't among the times below.", "known_error": "It missed 5 measured barriers in oxides by 0.42 eV on average (at worst 1.16 too low).", "doubts": ["Some of these results are doubtful; see the notes after them."], "barrier_eV": 0.97, "notes_on_the_results": {"doubts": ["In r²SCAN a form with the displaced host atom further from the guest, or the host further rearranged, lies up to 0.2 eV below the lowest compact form. It isn't the zero here, so the barrier may be too low by that much, or the defect may break up before it travels."]}}, {"method": "HSE06", "program": "dft", "how": "r²SCAN's value, plus the change from r²SCAN to HSE06 in self-consistent single points, in 96 sites at 520 eV with one mean-value k-point.", "known_error": "It missed 5 measured barriers in oxides by 0.44 eV on average (at worst 1.17 too low).", "barrier_eV": 1.13}, {"method": "RPA+ on r²SCAN's orbitals", "program": "dft", "how": "r²SCAN's value, plus the change from r²SCAN to exact exchange with random-phase correlation and a local short-range correction, evaluated once on r²SCAN's orbitals. That is for the whole cell of 96 sites at 500 eV, without the cores' correlation, at the one k-point (½, ½, 0).", "known_error": "It missed 5 measured barriers in oxides by 0.47 eV on average (at worst 1.16 too low). Another k-point moved its change by up to 0.24 eV in a test with a small gap, and by 0.03 or less in four others.", "barrier_eV": 1.24, "each_run_with_its_scf": ["43.5 minutes on 32 vCPUs, with 35 GiB", "43.0 minutes on 32 vCPUs, with 35 GiB"]}, {"method": "RPA+ on HSE06's orbitals", "program": "dft", "how": "HSE06's value, plus the change from HSE06 to exact exchange with random-phase correlation and a local short-range correction, evaluated once on HSE06's orbitals. That is for the whole cell of 96 sites at 500 eV, without the cores' correlation, at the one k-point (½, ½, 0).", "known_error": "It missed 5 measured barriers in oxides by 0.47 eV on average (at worst 1.16 too low). Other k-points moved its change by up to 0.05 eV in five hops in Si and Ge.", "barrier_eV": 1.25, "each_run_with_its_scf": ["55.1 minutes on 60 vCPUs, with 49 GiB", "36.9 minutes on 60 vCPUs, with 49 GiB"]}, {"method": "CCSD(T) embedded in RPA+", "program": "dft", "how": "The value in RPA+ on HSE06's orbitals, plus the change when coupled cluster with singles, doubles and perturbative triples replaces it for a region around the defect, in the same cell and at the same k-point. It keeps about 8 to 11 virtual natural orbitals for each occupied one, with an MP2 correction for more. The rest of the crystal stays in RPA+.", "known_error": "It missed 5 measured barriers in oxides by 0.46 eV on average (at worst 1.13 too low). A larger region or more virtual orbitals moved it by up to 0.03 eV in five simple closed-shell hops.", "why_null": "It wasn't run, since a region of whole shells, with all the nearest neighbours of the atoms that change, would have over about 33 occupied orbitals, the limit that was set for these machines' memory.", "barrier_eV": null}], "structures": {"about": "r²SCAN's places in the smaller cell, in Å, of the atoms near the change, at the minimum and then at the saddle, where like atoms are paired by nearness. The saddle needn't lie beside the minimum, so the arrows needn't show a single hop, and an atom's periodic image may be nearer to the guest than the place that is shown.", "unit_cell_ang": [[3.235, 0.0, 0.0], [-1.618, 2.802, 0.0], [0.0, 0.0, 5.211]], "supercell_ang": [[0.0, 0.0, 10.422], [0.0, 11.207, 0.0], [-9.705, -5.603, 0.0]], "atoms": ["Mo 0.00 0.00 0.00 → -0.60 -0.54 -0.31", "Zn -1.73 -1.13 -1.69 → -2.67 -0.38 -2.08", "Zn 0.11 2.06 -1.69 → 0.33 2.03 -0.83", "O 0.12 3.90 -1.61 → 0.12 3.77 -1.50", "O -3.32 -2.05 -1.61 → -3.40 -2.05 -1.66", "O -1.37 -0.89 1.28 → -1.41 -0.96 1.38", "O -1.42 0.82 -1.41 → -1.42 0.93 -1.40", "O 0.13 -1.78 -1.38 → 0.24 -1.89 -1.43", "O 1.61 0.78 -1.38 → 1.74 0.82 -1.45", "O 0.08 1.63 1.28 → 0.08 1.74 1.13", "O -1.54 -1.05 -3.88 → -1.64 -0.95 -3.88", "O 1.62 -0.94 1.08 → 1.64 -1.04 1.09", "O 0.14 1.86 -3.88 → 0.25 1.86 -4.09", "O -4.66 0.81 -1.47 → -4.50 0.74 -1.50", "Zn -3.33 -2.05 -3.63 → -3.35 -2.19 -3.69", "Zn 2.05 -1.18 -0.99 → 2.05 -1.04 -0.87", "Zn -1.56 0.90 -3.70 → -1.40 1.03 -3.88", "Zn 0.11 3.91 -3.63 → 0.14 3.74 -3.48", "Zn -4.81 -1.04 -0.84 → -4.91 -1.11 -0.75", "Zn -3.10 1.79 -0.80 → -3.12 1.96 -0.70", "Zn 0.20 -1.99 -3.50 → 0.07 -1.92 -3.46", "Zn 1.82 0.82 -3.50 → 1.80 0.86 -3.44", "Zn -1.65 0.95 2.10 → -1.53 1.01 2.04", "Zn -4.76 0.85 -3.44 → -4.79 0.87 -3.52", "Zn 1.85 0.94 1.96 → 1.76 0.84 1.76", "Zn 0.11 -2.07 1.96 → 0.23 -2.09 2.03", "O -3.17 1.83 -4.04 → -3.14 1.80 -4.04", "Zn 1.75 4.68 -0.84 → 1.73 4.69 -0.84", "O -4.80 -0.97 -4.16 → -4.79 -0.99 -4.14", "Zn 0.11 3.60 1.72 → 0.11 3.68 1.75", "Zn 3.31 1.79 -0.83 → 3.39 1.79 -0.87", "Zn -1.51 4.69 -0.84 → -1.49 4.67 -0.84", "Zn -3.18 -3.85 -0.84 → -3.09 -3.79 -0.85"]}, "run_times": ["r²SCAN single point, in the DFT code, 2 runs (97 atoms): 21 s each on 16 vCPUs (Intel Xeon).", "HSE06 single point, in the DFT code, 2 runs (97 atoms): 145 to 149 s each on 16 vCPUs (AMD EPYC).", "RPA+ single point on r²SCAN's orbitals, in the DFT code, 2 runs (97 atoms): 2,582 to 2,615 s each on 32 vCPUs (AMD EPYC).", "RPA+ single point on HSE06's orbitals, in the DFT code, 2 runs (97 atoms): 2,212 to 3,309 s each on 60 vCPUs (AMD EPYC)."]}